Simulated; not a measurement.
{"formula": "Sc4ZrIn", "space_group": "Pmmm", "property": "relaxed structure and formation energy", "method": {"name": "r²SCAN", "program": "dft", "known_error": "On alloys and other crystals with few anions or none in our tests, it missed measured formation enthalpies by 0.05 eV per atom and volumes by 1.5% on average. Its competing phases and elements may have used any of our builds. Put on one zero, their energies agreed within 0.13 meV per atom in nine of ten, but about one magnetic run in fifty ended in another state."}, "notes": ["A learned potential took the relaxation's first steps, and DFT finished it. No distortion of lower symmetry was looked for, except any that an order of spins or orbitals brings, so the crystal may be unstable against one.", "The hull is built from a list of measured and predicted phases of these elements, in the same method. Most of those were relaxed by a learned potential and then loosely by DFT, which in a few left the potential's cell as it was.", "In our tests the cohesive energies of 22 transition metals missed by 0.4 eV per atom on average, and a compound carries its elements' errors in proportion.", "The states at the Fermi level are averaged over about 0.1 eV.", "A label such as Sc1 counts that element's sites, in the structure's order.", "The formation energy is relative to hcp Sc (ferromagnetic in r²SCAN, unlike the real metal; the moments lower that metal by about 40 meV per Sc atom), ω-Zr (lower in r²SCAN than its usual form) and tetragonal In.", "Our list of phases has no other structure of this formula, so none was compared."], "caution": "Some of these results are doubtful; see the notes after them.", "values": {"formation_energy_eV_per_atom": -0.168, "energy_above_hull_meV_per_atom": 90, "cohesive_energy_eV_per_atom": 4.2, "band_gap_eV": 0.0, "states_at_fermi_level_per_eV_per_atom": 0.99, "unenhanced_sommerfeld_coefficient_mJ_per_K2_per_mol_of_atoms": 2.34, "density_g_per_cm3": 4.52, "volume_Å3_per_atom": 23.64, "magnetic_order": "ferrimagnetic", "kind_of_order_is_decided_in_this_method": true, "net_moment_μB_per_formula_unit": 0.99, "dimensions_of_bonding": 3, "is_polar": false, "nearest_neighbours_Å": {"Sc–Sc": 3.13, "Sc–In": 3.18, "Sc–Zr": 3.18}, "neighbours": {"Sc1": "7 Sc (1 at 3.13, 4 at 3.25 and 2 at 3.30 Å), 4 In at 3.18 Å and 1 Zr at 3.27 Å [cuboctahedron]", "Sc2": "7 Sc (1 at 3.14, 4 at 3.25 and 2 at 3.30 Å), 4 Zr at 3.18 Å and 1 In at 3.27 Å [cuboctahedron]", "Zr": "10 Sc (8 at 3.18 and 2 at 3.27 Å) and 2 Zr at 3.30 Å [cuboctahedron]", "In": "10 Sc (8 at 3.18 and 2 at 3.27 Å) and 2 In at 3.30 Å [cuboctahedron]"}, "lowest_mixture_of_other_formulas": [{"formula": "Sc3In", "space_group": "P6_3/mmc", "share_of_atoms": 0.667, "formation_energy_eV_per_atom": -0.382, "structure_is_from": "the Materials Project"}, {"formula": "ScZr8", "space_group": "P6/mmm", "share_of_atoms": 0.188, "formation_energy_eV_per_atom": -0.02, "structure_is_by_analogy": true}, {"formula": "Sc", "share_of_atoms": 0.146}], "energy_above_that_mixture_meV_per_atom": 90}, "structure": {"cell": {"a": 3.296, "b": 4.446, "c": 9.68}, "sites": [["Sc", "2q", 0, 0, 0.3383], ["Sc", "2t", 0.5, 0.5, 0.1624], ["Zr", "1a", 0, 0, 0], ["In", "1h", 0.5, 0.5, 0.5]], "relaxed_in": "r²SCAN", "before_relaxation": {"source": "a calculated one from the Alexandria database", "space_group": "Pmmm", "cell": {"a": 3.262, "b": 4.488, "c": 9.613}, "sites": [["Sc", "2q", 0, 0, 0.3359], ["Sc", "2t", 0.5, 0.5, 0.1602], ["Zr", "1a", 0, 0, 0], ["In", "1h", 0.5, 0.5, 0.5]]}}, "notes_on_the_results": {"notes": ["DFT often gives a metal weak moments that the real one lacks, so this one's may not be real."]}, "run_times": {"relaxation_and_ground_state": ["The learned potential PET-MAD, first guess at the structure, which DFT may not use (6 atoms): 12 s on 4 vCPUs (AMD EPYC).", "r²SCAN single point, 8 runs (6 atoms): from 11 s (64 k-points, spin-polarised) to 49 s (324 k-points, spin-polarised, light settings) on 4 vCPUs (AMD EPYC), summing to 3.5 min.", "r²SCAN single point, 8 runs (12 atoms, spin-polarised, light settings): from 12 s to 25 s (both of those: 144 k-points) on 16 vCPUs (AMD EPYC), summing to 2.5 min.", "r²SCAN relaxation (6 atoms, 270 k-points, spin-polarised, 4 steps): 15 s on 16 vCPUs (AMD EPYC).", "r²SCAN single point, 6 runs (12 atoms, spin-polarised, light settings): from 28 s to 71 s (both of those: 144 k-points) on 16 vCPUs (AMD EPYC), summing to 5.1 min.", "r²SCAN single point with band energies (6 atoms, 648 k-points, bands at 269 k-points, spin-polarised): 22 s on 16 vCPUs (AMD EPYC).", "Together these used 2.4 vCPU-hours."]}}